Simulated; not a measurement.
{"formula": "TiTa2Te4", "space_group": "C2/m", "property": "relaxed structure and formation energy", "method": {"name": "r²SCAN", "program": "dft", "known_error": "On compounds other than oxides and halides in our tests, it missed measured formation enthalpies by 0.06 eV per atom and volumes by 1.6% on average. Its competing phases and elements may have used any of our builds. Put on one zero, their energies agreed within 0.13 meV per atom in nine of ten, but about one magnetic run in fifty ended in another state."}, "notes": ["A learned potential took the relaxation's first steps, and DFT finished it. No distortion of lower symmetry was looked for, except any that an order of spins or orbitals brings, so the crystal may be unstable against one.", "The values with spin–orbit coupling rest on a further run, with no atom moved and the spins started along c. All the others leave it out.", "The hull is built from a list of measured and predicted phases of these elements, in the same method. Most of those were relaxed by a learned potential and then loosely by DFT, which in a few left the potential's cell as it was.", "In our tests the cohesive energies of 22 transition metals missed by 0.4 eV per atom on average, and a compound carries its elements' errors in proportion.", "The states at the Fermi level are averaged over about 0.1 eV.", "A label such as Te1 counts that element's sites, in the structure's order.", "The formation energy is relative to ω-Ti (lower in r²SCAN than its usual form), bcc Ta and trigonal Te.", "Our list of phases has no other structure of this formula, so none was compared.", "r²SCAN can give a metal moments that are too large, or that the real one lacks, and can choose the wrong order."], "values": {"formation_energy_eV_per_atom": -0.524, "energy_above_hull_meV_per_atom": 42, "cohesive_energy_eV_per_atom": 4.76, "band_gap_eV": 0.0, "states_at_fermi_level_per_eV_per_atom": 0.37, "unenhanced_sommerfeld_coefficient_mJ_per_K2_per_mol_of_atoms": 0.87, "density_g_per_cm3": 8.93, "volume_Å3_per_atom": 24.45, "magnetic_order": "antiferromagnetic", "kind_of_order_is_decided_in_this_method": true, "net_moment_μB_per_formula_unit": 0.0, "formation_energy_with_spin_orbit_eV_per_atom": -0.516, "band_gap_with_spin_orbit_eV": 0.0, "states_at_fermi_level_with_spin_orbit_per_eV_per_atom": 0.33, "dimensions_of_bonding": 3, "is_polar": false, "nearest_neighbours_Å": {"Ta–Te": 2.75, "Ti–Te": 2.79}, "neighbours": {"Ti": "6 Te (2 at 2.79 and 4 at 2.89 Å) and 2 Ta at 3.57 Å [TiTe₆ octahedron, angles 79 to 101°]", "Ta": "6 Te at 2.75 to 3.08 Å, 4 Ta (2 at 2.98 and 2 at 3.67 Å) and 1 Ti at 3.57 Å [TaTe₆ octahedron, uneven bonds, angles 75 to 114°]", "Te1": "3 Ta (1 at 2.75 and 2 at 2.77 Å) and 1 Ti at 2.79 Å", "Te2": "2 Ti at 2.89 Å and 3 Ta (2 at 2.92 and 1 at 3.08 Å)"}, "shortest_distances_of_other_pairs_Å": {"Ti–Ti": 3.67}, "lowest_mixture_of_other_formulas": [{"formula": "TiTe2", "space_group": "P-3m1", "share_of_atoms": 0.429, "formation_energy_eV_per_atom": -0.826, "structure_is_from": "the Materials Project"}, {"formula": "Ta2Te3", "space_group": "C2/m", "share_of_atoms": 0.309, "formation_energy_eV_per_atom": -0.421, "structure_is_from": "the Materials Project"}, {"formula": "Ta21Te13", "space_group": "P6mm", "share_of_atoms": 0.263, "formation_energy_eV_per_atom": -0.313, "structure_is_from": "the Materials Project"}], "energy_above_that_mixture_meV_per_atom": 42}, "structure": {"cell": {"a": 15.145, "b": 3.672, "c": 6.757, "beta": 114.33}, "sites": [["Ti", "2a", 0, 0, 0], ["Ta", "4i", 0.2546, 0, 0.3304], ["Te", "4i", 0.1016, 0, 0.4501], ["Te", "4i", 0.3571, 0, 0.0208]], "relaxed_in": "r²SCAN", "before_relaxation": {"source": "a calculated one from the Alexandria database", "space_group": "C2/m", "cell": {"a": 15.065, "b": 3.66, "c": 6.782, "beta": 114.47}, "sites": [["Ti", "2a", 0, 0, 0], ["Ta", "4i", 0.255, 0, 0.3303], ["Te", "4i", 0.0994, 0, 0.4467], ["Te", "4i", 0.3582, 0, 0.0246]]}}, "notes_on_the_results": {"notes": ["Through its 6 Te, Ti shares faces with 2 Ta, edges with 2 Ti, and corners with 12 Ta. Through its 6 Te, Ta shares a face with 1 Ti, edges with 6 Ta, and corners with 6 Ti."]}, "run_times": {"relaxation_and_ground_state": ["The learned potential PET-MAD, first guess at the structure, which DFT may not use (7 atoms): 12 s on 4 vCPUs (AMD EPYC).", "r²SCAN single point, 2 runs (7 atoms): 10 s (60 k-points, spin-polarised) and 10 s (288 k-points, light settings) on 4 vCPUs (AMD EPYC).", "r²SCAN single point, 13 runs (spin-polarised): from 8 s (7 atoms, 288 k-points, light settings) to 56 s (28 atoms, 72 k-points, light settings) on 16 vCPUs, summing to 5.6 min.", "r²SCAN relaxation, 2 runs (spin-polarised, 6 steps): 22 s (7 atoms, 240 k-points) and 29 s (14 atoms, 120 k-points) on 16 vCPUs (AMD EPYC).", "r²SCAN single point with band energies (14 atoms, 320 k-points, bands at 232 k-points, spin-polarised): 64 s on 16 vCPUs (AMD EPYC).", "r²SCAN single point with density of states (14 atoms, 54 k-points, 432-point k-mesh for the density of states, spin-polarised): 29 s on 16 vCPUs (AMD EPYC).", "r²SCAN+SOC single point with density of states (14 atoms, 54 k-points, 432-point k-mesh for the density of states): 68 s on 16 vCPUs (AMD EPYC).", "Together these used 2.5 vCPU-hours."]}}